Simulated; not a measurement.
{"formula": "Cs3Ag2BaBr9", "space_group": "P-3m1", "property": "relaxed structure and formation energy", "method": {"name": "r²SCAN+rVV10", "program": "dft", "known_error": "On compounds with a large volume per atom in our tests, it missed measured formation enthalpies by 0.06 eV per atom and volumes by 1.7% on average. Its competing phases and elements may have used any of our builds. Put on one zero, their energies agreed within 0.13 meV per atom in nine of ten, but about one magnetic run in fifty ended in another state."}, "notes": ["The hull is built from a list of measured and predicted phases of these elements, in the same method. Most of those were relaxed by a learned potential and then loosely by DFT, which in a few left the potential's cell as it was.", "In our tests the cohesive energies of 22 transition metals missed by 0.4 eV per atom on average, and a compound carries its elements' errors in proportion.", "The states at the Fermi level are averaged over about 0.1 eV.", "A label such as Cs1 counts that element's sites, in the structure's order.", "Our list of phases has no other structure of this formula, so none was compared."], "caution": "Some of these results are doubtful; see the notes after them.", "values": {"formation_energy_eV_per_atom": -1.439, "energy_above_hull_meV_per_atom": 84, "cohesive_energy_eV_per_atom": 3.05, "band_gap_eV": 0.0, "states_at_fermi_level_per_eV_per_atom": 0.3, "unenhanced_sommerfeld_coefficient_mJ_per_K2_per_mol_of_atoms": 0.72, "density_g_per_cm3": 4.55, "volume_Å3_per_atom": 35.82, "magnetic_order": "none", "dimensions_of_bonding": 3, "is_polar": false, "nearest_neighbours_Å": {"Ag–Br": 2.69, "Ba–Br": 3.08, "Cs–Br": 3.83}, "neighbours": {"Cs1": "12 Br (6 at 3.88 and 6 at 3.93 Å) [CsBr₁₂ cuboctahedron]", "Cs2": "12 Br (3 at 3.83, 6 at 3.93 and 3 at 4.46 Å) [CsBr₁₂ cuboctahedron]", "Ag": "6 Br (3 at 2.69 and 3 at 2.70 Å) [AgBr₆ octahedron]", "Ba": "6 Br at 3.08 Å [BaBr₆ octahedron, angles 84 to 96°]", "Br1": "2 Ag at 2.70 Å (180° apart) and 4 Cs (2 at 3.83 and 2 at 3.93 Å)", "Br2": "1 Ag at 2.69 Å, 1 Ba at 3.08 Å and 4 Cs (1 at 3.88, 2 at 3.93 and 1 at 4.46 Å)"}, "lowest_mixture_of_other_formulas": [{"formula": "CsAgBr3", "space_group": "Pm-3m", "share_of_atoms": 0.667, "formation_energy_eV_per_atom": -1.103, "structure_is_from": "the Materials Project"}, {"formula": "CsBa2Br5", "space_group": "P2_1/c", "share_of_atoms": 0.267, "formation_energy_eV_per_atom": -2.438, "structure_is_from": "the Materials Project"}, {"formula": "CsBr", "space_group": "Pm-3m", "share_of_atoms": 0.067, "formation_energy_eV_per_atom": -2.06, "structure_is_from": "the Materials Project"}], "energy_above_that_mixture_meV_per_atom": 84}, "structure": {"cell": {"a": 7.853, "c": 10.061}, "sites": [["Cs", "1a", 0, 0, 0], ["Cs", "2d", "1/3", "2/3", 0.3071], ["Ag", "2d", "1/3", "2/3", 0.8542], ["Ba", "1b", 0, 0, 0.5], ["Br", "3e", 0.5, 0, 0], ["Br", "6i", 0.1743, 0.8257, 0.6949]], "relaxed_in": "r²SCAN+rVV10", "before_relaxation": {"source": "a calculated one from the Alexandria database", "space_group": "P-3m1", "cell": {"a": 8.014, "c": 10.368}, "sites": [["Cs", "1a", 0, 0, 0], ["Cs", "2d", "1/3", "2/3", 0.2945], ["Ag", "2d", "1/3", "2/3", 0.852], ["Ba", "1b", 0, 0, 0.5], ["Br", "3e", 0.5, 0, 0], ["Br", "6i", 0.173, 0.827, 0.6969]]}}, "notes_on_the_results": {"notes": ["DFT reaches this structure both by itself and after a learned potential has taken the relaxation's first steps. No distortion of lower symmetry was looked for, except any that an order of spins or orbitals brings, so the crystal may be unstable against one.", "Through its 6 Br, Ag shares corners with 3 Ag (Ag–Br–Ag 180°) and 3 Ba. Through its 6 Br, Ba shares corners with 6 Ag. That count leaves out Cs.", "The formation energy is relative to bcc Cs, fcc Ag, bcc Ba and solid Br₂.", "No lower state came from starting with parallel or opposed spins.", "Its Fermi level lies about 0.3 eV below a gap of about 3.3 eV, with 2 holes between them for every 15 atoms.", "By the formula's charges, there are holes on its Ag or its anions, which r²SCAN+rVV10 may spread too far. So the real crystal may have moments or a gap, as most other salts with such holes do in our calculations."]}, "run_times": {"relaxation_and_ground_state": ["The learned potential PET-MAD, first guess at the structure, which DFT may not use (15 atoms): 20 s on 4 vCPUs (AMD EPYC).", "r²SCAN+rVV10 single point, 9 runs (15 atoms): from 11 s (36 k-points, light settings) to 44 s (36 k-points, spin-polarised, light settings) on 4 vCPUs (Intel Xeon), summing to 3.6 min.", "r²SCAN+rVV10 single point, 4 runs (30 atoms, 32 k-points, spin-polarised, light settings): 11 to 33 s each on 16 vCPUs (Intel Xeon), summing to 96 s.", "r²SCAN+rVV10 relaxation, 3 runs (15 atoms): from 15 s (36 k-points, 4 steps) to 21 s (100 k-points, 6 steps) on 16 vCPUs (Intel Xeon), summing to 51 s.", "r²SCAN+rVV10 single point with band energies (15 atoms, 100 k-points, bands at 84 k-points): 20 s on 16 vCPUs (Intel Xeon).", "Together these used 60 vCPU-minutes."]}}